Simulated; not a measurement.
{"formula": "BaSr3Ca8", "space_group": "Cm", "property": "relaxed structure and formation energy", "method": {"name": "r²SCAN", "program": "dft", "known_error": "On alloys and other crystals with few anions or none in our tests, it missed measured formation enthalpies by 0.05 eV per atom and volumes by 1.5% on average. Its competing phases and elements may have used any of our builds. Put on one zero, their energies agreed within 0.13 meV per atom in nine of ten, but about one magnetic run in fifty ended in another state."}, "notes": ["A learned potential took the relaxation's first steps, and DFT finished it. No distortion of lower symmetry was looked for, except any that an order of spins or orbitals brings, so the crystal may be unstable against one.", "The states at the Fermi level are averaged over about 0.1 eV.", "A label such as Sr1 counts that element's sites, in the structure's order."], "values": {"formation_energy_eV_per_atom": null, "cohesive_energy_eV_per_atom": 2.01, "band_gap_eV": 0.0, "states_at_fermi_level_per_eV_per_atom": 0.44, "unenhanced_sommerfeld_coefficient_mJ_per_K2_per_mol_of_atoms": 1.05, "density_g_per_cm3": 2.07, "volume_Å3_per_atom": 48.28, "magnetic_order": "ferrimagnetic", "kind_of_order_is_decided_in_this_method": true, "net_moment_μB_per_formula_unit": 0.03, "dimensions_of_bonding": 3, "is_polar": true, "nearest_neighbours_Å": {"Ca–Ca": 3.92, "Sr–Ca": 3.99, "Ba–Ca": 4.03}, "neighbours": {"Ba": "9 Ca at 4.03 to 4.21 Å, 2 Ba at 4.09 Å and 1 Sr at 4.11 Å [cuboctahedron]", "Sr1": "9 Ca at 3.99 to 4.19 Å, 2 Sr at 4.09 Å and 1 Ba at 4.11 Å [cuboctahedron]", "Sr2 and Sr3": "8 Ca at 4.04 to 4.12 Å and 4 Sr at 4.09 to 4.21 Å [cuboctahedron]", "Ca1": "1 Ba at 4.03 Å, 4 Sr (2 at 4.05 and 2 at 4.08 Å) and 7 Ca (4 at 4.09, 2 at 4.10 and 1 at 4.23 Å) [cuboctahedron]", "Ca2": "5 Sr (1 at 3.99, 2 at 4.06 and 2 at 4.07 Å) and 7 Ca at 4.05 to 4.23 Å [cuboctahedron]", "Ca3 and Ca8": "8 Ca at 3.92 to 4.18 Å, 2 Sr at 4.16 to 4.19 Å and 2 Ba at 4.19 to 4.21 Å [cuboctahedron]", "Ca4": "9 Ca at 3.95 to 4.18 Å, 1 Sr at 4.06 Å and 2 Ba at 4.15 Å [cuboctahedron]", "Ca5": "7 Ca (3 at 4.02, 2 at 4.07 and 2 at 4.09 Å) and 5 Sr (2 at 4.09, 1 at 4.11 and 2 at 4.12 Å) [cuboctahedron]", "Ca6": "7 Ca (2 at 3.97, 4 at 4.09 and 1 at 4.12 Å), 3 Sr at 4.10 Å and 2 Ba at 4.15 Å [cuboctahedron]", "Ca7": "9 Ca at 3.94 to 4.11 Å and 3 Sr (1 at 4.04 and 2 at 4.11 Å) [cuboctahedron]"}, "energy_above_hull_meV_per_atom": null}, "structure": {"cell": {"a": 17.773, "b": 4.094, "c": 16.368, "beta": 103.36}, "sites": [["Ba", "2a", 0, 0, 0], ["Sr", "2a", 0.003, 0, 0.7497], ["Sr", "2a", 0.3401, 0, 0.335], ["Sr", "2a", 0.6647, 0, 0.4177], ["Ca", "2a", 0.0017, 0, 0.2469], ["Ca", "2a", 0.0022, 0, 0.5056], ["Ca", "2a", 0.3267, 0, 0.8284], ["Ca", "2a", 0.3295, 0, 0.0847], ["Ca", "2a", 0.3345, 0, 0.5847], ["Ca", "2a", 0.6713, 0, 0.1689], ["Ca", "2a", 0.671, 0, 0.666], ["Ca", "2a", 0.6761, 0, 0.9181]], "relaxed_in": "r²SCAN", "before_relaxation": {"source": "a calculated one from the Alexandria database", "space_group": "Cm", "cell": {"a": 17.371, "b": 4.064, "c": 16.26, "beta": 103.29}, "sites": [["Ba", "2a", 0, 0, 0], ["Sr", "2a", 0.005, 0, 0.7494], ["Sr", "2a", 0.3409, 0, 0.3355], ["Sr", "2a", 0.664, 0, 0.418], ["Ca", "2a", 0.0018, 0, 0.2469], ["Ca", "2a", 0.0024, 0, 0.5065], ["Ca", "2a", 0.3274, 0, 0.8274], ["Ca", "2a", 0.3298, 0, 0.086], ["Ca", "2a", 0.335, 0, 0.5849], ["Ca", "2a", 0.6713, 0, 0.1693], ["Ca", "2a", 0.6718, 0, 0.6656], ["Ca", "2a", 0.678, 0, 0.9185]]}}, "notes_on_the_results": {"notes": ["The energy above the hull has no value, since the competing phases weren't searched for spins that no one atom holds, which could lower them too. Nor were the elements, so the formation energy, which such spins could change by much of its size, has no value either.", "The spin density's absolute value adds up to 5.87 μB per formula unit, and the moments within atomic spheres, without their signs, to 0.04. Before it's relaxed, this state lies 27 meV per atom below the one without spin. DFT often gives a metal weak moments that the real one lacks, so this one's may not be real."]}, "run_times": {"relaxation_and_ground_state": ["The learned potential PET-MAD, first guess at the structure, which DFT may not use (12 atoms): 9 s on 4 vCPUs (Intel Xeon).", "r²SCAN single point (12 atoms, 24 k-points, spin-polarised): 2.2 min on 4 vCPUs (AMD EPYC).", "r²SCAN single point, 2 runs (12 atoms, 80 k-points, light settings): 10 s and 76 s (spin-polarised) on 16 vCPUs (AMD EPYC).", "r²SCAN relaxation, 2 runs (12 atoms): 29 s (144 k-points, 3 steps) and 35 s (80 k-points, 6 steps) on 16 vCPUs (AMD EPYC).", "r²SCAN single point, 16 runs: from 74 s (12 atoms, 40 k-points, light settings) to 17 min (24 atoms, 20 k-points, spin-polarised, light settings) on 4 vCPUs (Intel Xeon), summing to 2.3 h.", "r²SCAN single point (24 atoms, 20 k-points, spin-polarised, light settings): 14 min on 4 vCPUs (Intel Xeon).", "r²SCAN relaxation (12 atoms, 144 k-points, spin-polarised, 4 steps): 4.1 min on 16 vCPUs (Intel Xeon).", "r²SCAN single point with band energies (12 atoms, 144 k-points, bands at 134 k-points, spin-polarised): 8.4 min on 16 vCPUs (Intel Xeon).", "Together these used 14 vCPU-hours."]}}